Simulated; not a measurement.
{"formula": "CsNaVSe3", "space_group": "Cmcm", "property": "band gap", "method": {"name": "HSE06, without phonons or spin–orbit coupling", "program": "dft", "known_error": "In our tests on 44 magnetic insulators of 3d metals, HSE06 missed the measured gap, mostly an edge of absorption, by 0.7 eV on average, and was usually too wide."}, "notes": ["HSE06's band edges were sought on its k-mesh, at points where the ground state's bands lie at or near their edges, and where its own levels pointed to a narrower gap. So a place that symmetry doesn't fix is usually taken from those bands, and is only rough.", "HSE06 can open a false gap in a magnetic chalcogenide, pnictide or intermetallic compound of V, Cr, Fe, Co or Ni that is really a metal, or make a real gap far too wide: in one of our tests three times the measured one.", "Coordinates of k are in the reciprocal axes of the conventional cell.", "The remaining notes are on the crystal's structure and ground state.", "r²SCAN+rVV10 can choose the wrong magnetic order, or give one to a crystal that really has none."], "caution": "The crystal's structure or ground state is in some doubt; see the notes after the results.", "structure": {"cell": {"a": 7.45, "b": 13.233, "c": 7.061}, "sites": [["Cs", "4c", 0, 0.2495, 0.25], ["Na", "4c", 0, 0.5615, 0.25], ["V", "4c", 0, 0.9438, 0.25], ["Se", "4c", 0, 0.7736, 0.25], ["Se", "8e", 0.2153, 0, 0]], "relaxed_in": "r²SCAN+rVV10", "starting_structure": "a calculated one, made by putting other elements into a structure from the Materials Project or the Crystallography Open Database and relaxing it with the learned potential PET-OMat"}, "values": {"band_gap_eV": 1.5, "gap_type": "direct", "valence_top_at": "near k = (0.25, 1, 0)", "conduction_bottom_at": "near k = (0.25, 1, 0)", "least_direct_gap_eV": 1.5}, "ground_state": {"method": "r²SCAN+rVV10", "program": "dft", "energy_above_hull_meV_per_atom": 37, "band_gap_eV": 0.95, "magnetic_order": "ferromagnetic", "kind_of_order_is_decided_in_this_method": false}, "notes_on_the_results": {"notes": ["Both edges belong to the majority spin.", "The conduction bands are as low at the zone-boundary point k = (0, 1, 0), to within 0.01 eV.", "The remaining notes are on the crystal's structure and ground state.", "The magnetic order is undecided, since the lowest states are too close to rank with confidence.", "The gap depends on the order: in r²SCAN+rVV10 and on the same k-points, another state, with opposed spins and no net moment, has a gap that is 0.09 eV wider."]}, "run_times": {"this_property": ["HSE06 single point with band energies (12 atoms, 3×3×3 k-mesh, bands at 10 k-points, spin-polarised): 90 s on 16 vCPUs (Intel Xeon)."]}}